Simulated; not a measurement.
{"material": "amorphous Ta₆₉Si₂₃Al₈ oxide", "nominal_atomic_percent": {"Al": 2.42, "O": 69.74, "Si": 6.96, "Ta": 20.88}, "how_its_cells_were_made": "The learned potential PET-MAD-S 1.6 cooled 6 melts of about 101 atoms (starting temperature 4200 to 4500 K) at 93 to 98 K/ps, with its pressure corrected to DFT's, to 45% of their starting temperature, and then to 300 K in a few ps. VASP, in r²SCAN+rVV10 without spin, then relaxed each glass's atoms and volume at 0 K. Springs kept the hot anions from pairing. So fast a quench leaves more disorder than a real glass has, and the composition may really crystallise or unmix.", "cell": "Number 6 of 6. One cell's values scatter about the glass's.", "atoms_in_the_cell": {"Al": 3, "O": 71, "Si": 7, "Ta": 21}, "structure": {"method": "A learned potential's quench, last relaxed in r²SCAN+rVV10 by our DFT code.", "cubic_cell_side_angstrom": 11.375, "positions_angstrom": {"Al": [[9.33, 2.44, 4.68], [6.63, 7.95, 7.51], [1.1, 9.66, 8.85]], "O": [[0.53, 9.25, 7.23], [7.06, 8.05, 3.03], [8.12, 3.62, 8.7], [1.82, 3.76, 5.88], [8.33, 0.81, 1.44], [10.91, 4.09, 1.4], [4.97, 4.4, 8.82], [7.93, 2.76, 11.17], [10.78, 1.36, 0.31], [2.01, 1.86, 10.82], [4.51, 9.98, 1.01], [3.27, 5.12, 11.26], [8.8, 9.57, 1.75], [3.15, 1.96, 4.36], [5.37, 9.49, 10.01], [4.04, 0.42, 6.26], [1.08, 6.78, 5.77], [2.82, 9.04, 5.93], [3.54, 5.86, 5.5], [1.4, 11.31, 9.1], [10.42, 4.42, 7.72], [5.57, 9.26, 7.03], [9.03, 2.59, 6.38], [2.5, 8.69, 9.33], [9.1, 3.81, 3.65], [9.83, 6.91, 8.73], [3.14, 6.13, 8.27], [7.07, 7.81, 9.22], [8.72, 9.51, 7.99], [10.26, 11.08, 2.94], [1.15, 8.6, 3.46], [6.71, 3.3, 2.24], [4.78, 1.54, 1.9], [6.48, 8.13, 0.62], [8.88, 7.71, 11.16], [3.78, 0.14, 10.19], [5.89, 6.43, 6.89], [4.32, 3.48, 6.51], [1.26, 1.2, 6.47], [1.92, 2.84, 1.82], [10.38, 8.63, 5.18], [0.92, 6.39, 9.78], [0.07, 10.07, 0.96], [4.29, 7.61, 2.55], [9.45, 4.92, 10.56], [0.16, 5.12, 3.88], [9.05, 10.4, 10.56], [0.4, 3.84, 10.16], [5.29, 5.32, 1.48], [4.8, 6.91, 10.34], [10.18, 11.26, 6.25], [8.13, 5.0, 6.5], [10.11, 6.98, 2.05], [7.96, 5.65, 1.86], [5.35, 2.93, 11.18], [6.16, 0.33, 11.26], [6.51, 10.76, 2.58], [6.91, 5.14, 10.6], [9.11, 6.33, 4.28], [4.82, 9.7, 4.1], [3.0, 1.92, 8.34], [11.14, 9.02, 9.76], [2.48, 7.38, 0.55], [10.94, 1.77, 4.54], [8.1, 1.33, 4.08], [7.96, 10.17, 4.9], [2.6, 5.36, 3.02], [6.4, 5.39, 3.97], [0.79, 10.72, 4.75], [7.85, 7.9, 6.21], [2.18, 11.31, 2.41]], "Si": [[6.61, 4.89, 2.42], [2.53, 0.96, 9.59], [8.09, 4.08, 10.26], [4.91, 10.71, 10.97], [0.09, 0.64, 5.53], [5.98, 8.06, 10.42], [8.93, 3.84, 7.31]], "Ta": [[2.97, 2.1, 6.44], [2.68, 7.01, 10.0], [9.2, 9.65, 6.17], [4.38, 10.01, 5.86], [8.43, 7.67, 1.6], [10.79, 5.33, 9.32], [9.81, 11.09, 0.67], [8.22, 11.12, 3.23], [5.54, 9.08, 2.37], [0.95, 8.64, 5.53], [9.39, 8.59, 9.56], [0.6, 2.81, 0.33], [7.62, 6.24, 5.22], [5.07, 4.65, 10.62], [4.38, 5.3, 7.13], [3.09, 1.6, 2.58], [1.82, 5.27, 4.85], [0.66, 10.24, 2.76], [10.07, 5.12, 2.75], [6.61, 1.88, 0.9], [3.48, 6.2, 1.64]]}}, "density": {"method": "The volume that VASP's r²SCAN+rVV10 gave after the learned potential's quench.", "known_error": "It was 4% from the measured density (root mean square) in 45 oxide glasses and dense films.", "g_per_cm3": 5.88}, "thermal_conductivity": {"method": "Calculated by the harmonic theory of Allen and Feldman, in r²SCAN+rVV10 without spin, by our plane-wave PAW DFT code. That relaxed the cell's atoms again at its volume, to 0.003 eV/Å, and found its force constants by perturbation theory, at 500 eV and Γ. They were interpolated to 4×4×4 wavevectors, with the long-ranged forces of the Born charges. A mode's diffusivity sums its couplings to the others by the heat flux, and we gave that sum's delta function a Gaussian's standard deviation of 1.2 meV, which is four spacings of the lower half of the modes. The modes have Bose–Einstein statistics, and the structure is frozen at every temperature. Anharmonicity, the long free paths of sound waves, any electrons' heat and a film's interfaces are left out.", "known_error": "It usually reads low, and it failed its check on films. For about 55 bulk oxide glasses at room temperature, it gave a median 0.8 of the measured value, and 0.65 to 1.1 for eight in ten. About a quarter of those were measured as diffusivities, which we multiplied by our own heat capacities. For 19 oxide and nitride films the median was 0.8 too, but that range was 0.5 to 1.6, and it predicted the changes between one laboratory's films no better than assuming none. In–Zn and In–Ga–Zn oxides read 0.45 to 0.75, and no oxide of Hf or Zr could be checked. Other temperatures are nearly unchecked, and the cold values can be much lower still, as Si₃N₄'s was at 100 K.", "at_300_k_w_per_m_k": 0.621, "along_x_y_and_z_at_300_k_w_per_m_k": [0.599, 0.62, 0.644], "by_temperature_w_per_m_k": {"100 K": 0.337, "150 K": 0.447, "200 K": 0.522, "250 K": 0.578, "300 K": 0.621, "400 K": 0.68, "500 K": 0.717, "600 K": 0.74}}, "dielectric_response": {"method": "Perturbation theory in r²SCAN+rVV10 by our DFT code, on a shifted 2×2×2 mesh, with the ions' part from the harmonic modes at Γ. One soft mode can dominate that part in a cell.", "known_error": "These weren't themselves checked against measurements. In 356 oxide cells both constants were a median 2% above those of a method in VASP, whose static constant erred by about 25% against measured oxides. That one was 1.6 to 1.8 times too high for five of nine films with much La or Zr, and only 0.4 to 0.6 of the four highest measured constants, those of Nb₂O₅, SrTa₂O₆, LaLuO₃ and a bismuth borate.", "electronic_dielectric_constant": 3.52, "static_dielectric_constant": 12.4, "mean_born_charges_e": {"Al": 3.24, "O": -2.23, "Si": 3.75, "Ta": 5.82}}, "run_times": ["r²SCAN+rVV10 relaxation, perturbation theory with a field and Allen–Feldman sums in our DFT code (102 atoms): 648 s on 16 vCPUs (AMD EPYC)."]}